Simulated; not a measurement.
{"formula": "Ba3AgU2S9", "space_group": "P-3m1", "property": "a calculation that gave no result", "of": {"calculation": "a calculation of field gradients", "settings": {"element": "S", "spin_orbit": false}}, "method": {"name": "a calculation of field gradients, for the crystal as relaxed in r²SCAN+rVV10", "program": "dft"}, "notes": ["The remaining notes are on the crystal's structure and ground state.", "A partly filled 5f shell has several states in r²SCAN, and a calculation can end in one that is up to 0.1 eV per atom above the lowest, with another gap and another ranking of the magnetic orders.", "The ground state's moments on uranium are the spins alone, without the orbital moments that spin–orbit coupling brings. The real moments on uranium, and their order, may be quite different, or they may vanish.", "r²SCAN+rVV10 can give a metal moments that are too large, or that the real one lacks, and can choose the wrong order."], "structure": {"cell": {"a": 7.189, "c": 8.919}, "sites": [["Ag", "1a", 0, 0, 0], ["Ba", "1b", 0, 0, 0.5], ["Ba", "2d", "1/3", "2/3", 0.1466], ["U", "2d", "1/3", "2/3", 0.6753], ["S", "3f", 0.5, 0, 0.5], ["S", "6i", 0.1674, 0.8326, 0.8298]], "relaxed_in": "r²SCAN+rVV10", "starting_structure": "a calculated one from the Alexandria database"}, "ground_state": {"method": "r²SCAN+rVV10", "program": "dft", "energy_above_hull_meV_per_atom": 73, "magnetic_order": "antiferromagnetic"}, "notes_on_the_results": {"notes": ["The electrons settled in another state when they were calculated again.", "The remaining notes are on the crystal's structure and ground state.", "The ground state's Fermi level lies less than 0.1 eV below a gap of about 0.7 eV, with 1 hole between them for every 15 atoms. r²SCAN puts the filled 5f levels of uranium too high and the empty ones too low, which can close a gap."]}, "run_times": {"this_calculation": ["r²SCAN+rVV10 single point with electric field gradients, 2 runs (15 atoms, 525 k-points, spin-polarised): 93 s to 4.8 min each on 16 vCPUs."]}}